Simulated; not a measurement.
{"formula": "LaCo3O6", "space_group": "C2/m", "property": "infrared spectrum", "method": {"name": "r²SCAN+U (U = 2.3 eV on Co), from the harmonic vibrations at Γ and the Born charges", "program": "dft", "known_error": "In our tests of r²SCAN on 200 measured infrared and Raman lines of 41 crystals, half of the frequencies were within 1.6% and nine in ten within 7%, soft ones worst, but no intensity was compared with a measurement."}, "notes": ["By symmetry, the optical modes are 6Ag + 6Bg, seen in Raman spectra alone; and 6Au + 9Bu, seen in infrared spectra alone.", "Only a few kinds of bond are examined in naming a mode's motion, so it may also stretch others.", "The lines are at their harmonic, transverse frequencies. Stability away from Γ wasn't calculated. Intensities are areas, averaged over directions and for a mole of the formula as it's written. A relative one has the largest as 100, and is null where symmetry forbids the line. Brackets give the direction of the field that is absorbed. Only the main shares of the kinetic energy are given.", "The remaining notes are on the crystal's structure and ground state.", "In a compound of low-spin Fe, Co or Ni without moments, the gap in r²SCAN+U can be too wide as well as too narrow."], "caution": "Some of these results are doubtful; see the notes after them.", "values": {"infrared_active_lines": 15, "strongest_line_cm-1": 576, "its_intensity_km_per_mol": 1635, "total_intensity_km_per_mol": 5813, "highest_polar_longitudinal_frequency_cm-1": 700, "lines": [{"frequency_cm-1": 100, "symmetry": "Bu (⊥ b)", "relative_intensity": 5, "raman_active": false, "kinetic_energy": "La 66%, Co 24%"}, {"frequency_cm-1": 102, "symmetry": "Au (∥ b)", "relative_intensity": 5, "raman_active": false, "kinetic_energy": "La 66%, Co 24%"}, {"frequency_cm-1": 190, "symmetry": "Bu (⊥ b)", "relative_intensity": 34, "raman_active": false, "kinetic_energy": "La 65%, Co 19%, O 16%"}, {"frequency_cm-1": 281, "symmetry": "Bu (⊥ b)", "relative_intensity": 0, "raman_active": false, "kinetic_energy": "Co 74%, O 26%"}, {"frequency_cm-1": 287, "symmetry": "Bg", "relative_intensity": null, "raman_active": true, "kinetic_energy": "Co 76%, O 24%"}, {"frequency_cm-1": 393, "symmetry": "Bg", "relative_intensity": null, "raman_active": true, "kinetic_energy": "Co 82%, O 18%"}, {"frequency_cm-1": 395, "symmetry": "Bu (⊥ b)", "relative_intensity": 0, "raman_active": false, "kinetic_energy": "Co 86%"}, {"frequency_cm-1": 396, "symmetry": "Au (∥ b)", "relative_intensity": 0, "raman_active": false, "kinetic_energy": "Co 82%, O 18%"}, {"frequency_cm-1": 397, "symmetry": "Ag", "relative_intensity": null, "raman_active": true, "kinetic_energy": "Co 87%"}, {"frequency_cm-1": 467, "symmetry": "Bu (⊥ b)", "relative_intensity": 0, "raman_active": false, "kinetic_energy": "O 80%, Co 20%", "motion": "stretches Co–O"}, {"frequency_cm-1": 474, "symmetry": "Bg", "relative_intensity": null, "raman_active": true, "kinetic_energy": "O 80%, Co 20%", "motion": "stretches Co–O"}, {"frequency_cm-1": 474, "symmetry": "Au (∥ b)", "relative_intensity": 0, "raman_active": false, "kinetic_energy": "O 91%", "motion": "stretches Co–O"}, {"frequency_cm-1": 478, "symmetry": "Ag", "relative_intensity": null, "raman_active": true, "kinetic_energy": "O 93%", "motion": "stretches Co–O"}, {"frequency_cm-1": 481, "symmetry": "Bg", "relative_intensity": null, "raman_active": true, "kinetic_energy": "O 93%", "motion": "stretches Co–O"}, {"frequency_cm-1": 493, "symmetry": "Bu (⊥ b)", "relative_intensity": 0, "raman_active": false, "kinetic_energy": "O 83%, Co 16%", "motion": "stretches Co–O"}, {"frequency_cm-1": 518, "symmetry": "Ag", "relative_intensity": null, "raman_active": true, "kinetic_energy": "O 100%", "motion": "stretches Co–O"}, {"frequency_cm-1": 533, "symmetry": "Bg", "relative_intensity": null, "raman_active": true, "kinetic_energy": "O 90%", "motion": "stretches Co–O"}, {"frequency_cm-1": 536, "symmetry": "Au (∥ b)", "relative_intensity": 3, "raman_active": false, "kinetic_energy": "O 89%", "motion": "stretches Co–O"}, {"frequency_cm-1": 542, "symmetry": "Bg", "relative_intensity": null, "raman_active": true, "kinetic_energy": "O 95%", "motion": "stretches Co–O"}, {"frequency_cm-1": 553, "symmetry": "Ag", "relative_intensity": null, "raman_active": true, "kinetic_energy": "O 96%", "motion": "stretches Co–O"}, {"frequency_cm-1": 562, "symmetry": "Au (∥ b)", "relative_intensity": 87, "raman_active": false, "kinetic_energy": "O 73%, Co 27%", "motion": "stretches Co–O"}, {"frequency_cm-1": 562, "symmetry": "Bu (⊥ b)", "relative_intensity": 26, "raman_active": false, "kinetic_energy": "O 86%", "motion": "stretches Co–O"}, {"frequency_cm-1": 576, "symmetry": "Bu (⊥ b)", "relative_intensity": 100, "raman_active": false, "kinetic_energy": "O 72%, Co 27%", "motion": "stretches Co–O"}, {"frequency_cm-1": 603, "symmetry": "Bu (⊥ b)", "relative_intensity": 58, "raman_active": false, "kinetic_energy": "O 65%, Co 35%", "motion": "stretches Co–O"}, {"frequency_cm-1": 611, "symmetry": "Au (∥ b)", "relative_intensity": 33, "raman_active": false, "kinetic_energy": "O 94%", "motion": "stretches Co–O"}, {"frequency_cm-1": 612, "symmetry": "Ag", "relative_intensity": null, "raman_active": true, "kinetic_energy": "O 100%", "motion": "stretches Co–O"}, {"frequency_cm-1": 657, "symmetry": "Ag", "relative_intensity": null, "raman_active": true, "kinetic_energy": "O 99%"}]}, "structure": {"cell": {"a": 4.897, "b": 8.479, "c": 5.813, "beta": 106.19}, "sites": [["La", "2a", 0, 0, 0], ["Co", "2d", 0, 0.5, 0.5], ["Co", "4h", 0, 0.1679, 0.5], ["O", "4i", 0.2261, 0, 0.6787], ["O", "8j", 0.2262, 0.3332, 0.6801]], "relaxed_in": "r²SCAN+U (U = 2.3 eV on Co)", "starting_structure": "a guess, made by putting other elements into another crystal's structure, and relaxing or resizing it with learned potentials"}, "ground_state": {"method": "r²SCAN+U", "program": "dft", "energy_above_hull_meV_per_atom": 6, "magnetic_order": "none"}, "notes_on_the_results": {"notes": ["The second strongest line, at 562 cm⁻¹, is 87% as strong as the strongest, so a small error could make them change places.", "The Born charges, as means over directions and each element's atoms, are 4.64 for La, 2.32 for Co and −1.93 for O. A line's dipole needn't follow from the mean Born charges, since their principal values run from 3.35 to 7.22 for La, from 0.98 to 3.34 for Co and from −2.59 to −1.35 for O."]}, "run_times": {"this_property": ["r²SCAN+U DFPT Γ-point phonons, permittivity and Born charges with their ground state (10 atoms, 180 k-points, further k-points of its own for the field's response): 1.8 min on 16 vCPUs (Intel Xeon)."]}}